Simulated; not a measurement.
{"formula": "ZnGaON", "space_group": "Pca2_1", "property": "point defect", "of": {"defect": "Ga vacancy"}, "method": {"name": "r²SCAN supercell at one k-point, searched from several starting structures in PBEsol, corrected for its size, and set against HSE06's band edges", "program": "VASP 6.6.1, with our DFT code for the band edges and the permittivity, and pydefect 0.10.1 for the correction"}, "notes": ["Charges from +3 to −3 were calculated, in a supercell of 64 atoms whose images lie 10.0 Å apart. There, at one mean-value k-point, away from Γ, VASP relaxed 54 defect structures with PBEsol, and then, with r²SCAN, the best at each charge that the defect held. A relaxation stops, often at its first step in the second functional, once it is predicted to gain under 4 meV more in the first or 8 meV in the second, and that gain is counted. One that runs out of steps may have up to 50 meV left. The size correction (after Kumagai and Oba) uses a static permittivity of 9.0 to 10.6 by axis.", "At a charge of −1 or above, the vacancy's holes can bond the anions around it in many ways. So further starting structures brought those anions together, or moved one towards the empty site. The most promising new structures, if any, were also relaxed in r²SCAN, and count where it finds them clearly lower. A still lower one isn't ruled out.", "The remaining notes are on the crystal's structure and ground state.", "The gap of an oxide of Zn, Cd, In or tetravalent Sn in r²SCAN is often half the real one."], "caution": "Some of these results are doubtful; see the notes after them.", "structure": {"cell": {"a": 5.561, "b": 6.41, "c": 5.206}, "sites": [["Zn", "4a", 0.0792, 0.1336, 0], ["Ga", "4a", 0.0876, 0.6168, 0.0008], ["O", "4a", 0.0735, 0.1325, 0.3904], ["N", "4a", 0.0905, 0.6184, 0.3694]], "relaxed_in": "r²SCAN", "starting_structure": "a calculated one from the Open Quantum Materials Database"}, "values": {"host_band_gap_eV": 2.68, "stable_charges": [3, 1, -1, -2], "further_charges_may_be_stable": true, "transition_levels": [{"charges": "+3/+1", "above_valence_band_eV": 1.03, "below_conduction_band_eV": 1.64}, {"charges": "+1/-1", "above_valence_band_eV": 1.61, "below_conduction_band_eV": 1.07}, {"charges": "-1/-2", "above_valence_band_eV": 2.37, "below_conduction_band_eV": 0.31}], "formation_energy_with_fermi_level_at_valence_band_top_eV": {"+3": 3.15, "+2": 4.41, "+1": 5.22, "0": 6.83, "-1": 8.43, "-2": 10.8, "-3": 13.65}, "formation_energy_with_fermi_level_in_mid_gap_eV": 6.55, "growth_for_these_energies": {"chemical_potentials_from_elements_at_0_K_eV": {"Ga": -0.5}, "in_equilibrium_with": ["elemental Zn", "solid GaN from the Materials Project", "solid ZnO from the Materials Project", "solid ZnGa₂O₄ from the Materials Project"]}, "unpaired_electrons": {"+3": 0, "+1": 0, "-1": 2, "-2": 1}, "capture_of_a_carrier": {"charge_before": 3, "captures": "electron", "zero_phonon_line_eV": 1.41, "relaxation_energy_eV": 0.85, "mean_phonon_energy_meV": 46, "huang_rhys_factor": 18.3, "classical_barrier_to_nonradiative_capture_eV": 0.09, "emission_peak_if_radiative_eV": 0.56, "emission_width_at_300_K_eV": 0.55}}, "ground_state": {"method": "r²SCAN", "program": "our DFT code", "energy_above_hull_meV_per_atom": 10, "magnetic_order": "none"}, "notes_on_the_results": {"notes": ["Aligned by the mean electrostatic potential, HSE06's valence-band top lies 0.64 eV below r²SCAN's, and its conduction-band bottom 0.32 eV above r²SCAN's, whose gap is 1.72 eV with the supercell's settings. Unless it is said below, a deep level stays put while those edges move, so its depth changes by that edge's shift.", "The level (+3/+1) takes more than one electron at once (negative U), and there the charge +2 lies 0.23 eV higher. The level (+1/−1) takes more than one electron at once, but there the charge 0 lies 0.01 eV higher, so near that a negative U isn't shown.", "At a charge of −2, with one unpaired electron and 64% of the atoms' spin on one N, its 3 nearest N (at first 1.92 Å away) move about 0.15 Å outwards, and its nearest O (at first 1.93 Å away) moves about 0.25 Å outwards. At a charge of −1, with two unpaired electrons and 81% of the atoms' spin on three N, its 3 nearest N (at first 1.92 Å away) move about 0.15 Å outwards, and its nearest O (at first 1.93 Å away) moves about 0.2 Å outwards. At a charge of +1, one N atom nearby moves 2.2 Å, into the empty site, and then has 2 N at 1.32 Å. At a charge of +3, one N atom nearby moves 2.0 Å, into the empty site, and then has 2 N at 1.30 to 1.34 Å.", "By these energies the crystal can't form from N₂ and O₂ at 1000 K and 1 bar (−1.03 eV for N and −1.10 eV for O), so the growth that needs the least of those gases is taken, whether or not it is the best.", "At a charge of +3 the defect can capture an electron from the conduction-band bottom, which frees 1.41 eV. The atoms then move, by 5.1 amu^½ Å in mass-weighted distance, and give 0.85 eV to phonons, so the emission peaks at 0.56 eV. Of that relaxation, 0.11 eV is the correction for the cell's size, mostly for the ions' polarisation beyond it. The motion and its forces are only those within the cell. By the forces that set off that motion, the phonons' mean energy is 46 meV, and so the Huang–Rhys factor is 18. That makes the band 0.47 eV wide at half its height in the cold, and 0.55 eV at 300 K. The two states' parabolas cross 0.09 eV up, which is the classical barrier to capture without light. Any error in HSE06's gap passes into these energies. This capture is at the level (+3/+2), 1.27 eV above the valence-band top and 1.41 eV below the conduction-band bottom. That isn't among the levels above, since the state at a charge of +2 misses being stable by 0.23 eV where it comes nearest. In that state, with one unpaired electron and 66% of the atoms' spin on two Ga, three N, one Zn and one O, one N atom nearby moves 2.0 Å, into the empty site, and then has 2 N at 1.30 to 1.34 Å. Stiff modes rule the phonons' mean energy, so the Huang–Rhys factor is a lower bound. In our tests in GaN, this method's emission peaks were 0.15 to 0.9 eV too low.", "The closed shell at a charge of −3 didn't come out stable, but may be, since in r²SCAN the size correction and the valence-band top's move to HSE06's come to over two thirds of its level's height.", "At a charge of −3, where it isn't stable, the last carriers may be the band's own, which only so small a cell holds near the defect. The size correction reaches 2.7 eV, so the energy at a charge of −3 is less sure. The level (−1/−2) lies inside r²SCAN's own conduction band, and would leave the gap if it moved with that edge to HSE06's. Each charge's spin was chosen at a k-point that splits degenerate levels, and in PBEsol unless another came close there, so a higher one may be the true one. Only the nearest neighbours are listed, so longer bonds may be left out. HSE06 often makes so wide a gap too narrow, by a few tenths of an eV or, in the widest, by over 2 eV, so levels may lie further from one edge or both than is given, and one just inside the true gap may be missed. The edges' error also passes into the formation energies of charged states, and of those with a shallow or localised carrier.", "The remaining notes are on the crystal's structure and ground state.", "The crystal lies 10 meV per atom above another structure of this formula, one from our own calculations in space group P3m1."], "on_the_method": {"known_error": "This sort of defect wasn't checked systematically, but donors' levels deeper than 0.1 eV were 0.4 eV from measured ones on average, and anion vacancies' 0.6 eV; formation energies were 0.5 eV off for Schottky and Frenkel pairs, nearly all in halides, and a like calculation of neutral oxygen vacancies was 0.8 eV off."}}, "run_times": {"this_property": ["Our DFT code, r²SCAN single point (16 atoms, 48 k-points): 11 s on 4 vCPUs (AMD EPYC).", "Our DFT code, HSE06 single point (16 atoms, 54 k-points): 50 s on 16 vCPUs (AMD EPYC).", "Our DFT code, r²SCAN single point with band energies (16 atoms, 108 k-points, bands at 4 k-points): 19 s on 4 vCPUs (AMD EPYC).", "Our DFT code, r²SCAN DFPT Γ-point phonons, permittivity and Born charges with their ground state (16 atoms, 96 k-points, further k-points of its own for the field's response): 70 s on 16 vCPUs (AMD EPYC).", "pydefect, finite-size charge corrections, 60 runs: 2 to 3 s each on 4 vCPUs, summing to 2.4 min.", "Its runs, timed or not, include those on the perfect crystal, and any on an element, but not those behind its hull of competing phases."]}}